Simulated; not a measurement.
{"formula": "Rb4KH5", "space_group": "Immm", "property": "electric field gradients and quadrupole couplings", "method": {"name": "r²SCAN+rVV10", "program": "dft", "known_error": "In our tests on 74 crystals, 83 quadrupole couplings of various elements lay typically 10% from the measured ones, and within 25% four times in five, though small ones can be far off."}, "notes": ["The gradients are for atoms at rest. Vzz is the tensor's principal value of largest size. A coupling is the size of eQVzz/h, for the isotope's tabulated quadrupole moment Q (Stone, IAEA, INDC(NDS)-0833, 2021). A site's number counts its element's sites in the structure's order.", "Our tests had no ²H.", "The remaining notes are on the crystal's structure and ground state.", "The gap in r²SCAN+rVV10 is typically 20 to 30% too narrow, by our tests."], "structure": {"cell": {"a": 4.151, "b": 5.893, "c": 20.83}, "sites": [["Rb", "4i", 0, 0, 0.1979], ["Rb", "4i", 0, 0, 0.4013], ["K", "2a", 0, 0, 0], ["H", "2d", 0.5, 0, 0.5], ["H", "4j", 0.5, 0, 0.0941], ["H", "4j", 0.5, 0, 0.2989]], "relaxed_in": "r²SCAN+rVV10", "starting_structure": "a calculated one from the Alexandria database"}, "values": {"sites": {"Rb1": {"Vzz_1e21_V_per_m2": 0.76, "asymmetry": 0.15, "isotope": "87Rb", "quadrupole_coupling_size_MHz": 2.45, "highest_NQR_line_MHz": 1.23}, "Rb2": {"Vzz_1e21_V_per_m2": 0.22, "asymmetry": 0.53, "isotope": "87Rb", "quadrupole_coupling_size_MHz": 0.704, "highest_NQR_line_MHz": 0.368}, "K": {"Vzz_1e21_V_per_m2": -0.75, "asymmetry": 0.6, "Vzz_axis": "along a", "isotope": "39K", "quadrupole_coupling_size_MHz": 1.09, "highest_NQR_line_MHz": 0.578}, "H1": {"Vzz_1e21_V_per_m2": -0.029, "asymmetry": 0.09, "isotope": "2H", "quadrupole_coupling_size_MHz": 0.002, "highest_NQR_line_MHz": 0.0015}, "H2": {"Vzz_1e21_V_per_m2": 0.006, "asymmetry": 0.61, "isotope": "2H", "quadrupole_coupling_size_MHz": 0.0004, "highest_NQR_line_MHz": 0.0004}, "H3": {"Vzz_1e21_V_per_m2": -0.005, "asymmetry": 0.71, "isotope": "2H", "quadrupole_coupling_size_MHz": 0.0004, "highest_NQR_line_MHz": 0.0003}}}, "ground_state": {"method": "r²SCAN+rVV10", "program": "dft", "energy_above_hull_meV_per_atom": 3, "magnetic_order": "none"}, "run_times": {"this_property": ["r²SCAN+rVV10 single point with electric field gradients (10 atoms, 200 k-points): 21 s on 4 vCPUs (Intel Xeon)."]}}